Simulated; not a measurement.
{"subject": "SiGe with Bi on 0.926% of the Ge sites (2.2×10²⁰ cm⁻³)", "series": ["Dopants on 0.926% of the Ge sites of SiGe (2.2×10²⁰ cm⁻³)", "Bi on Ge in SiGe"], "host": {"name": "SiGe", "space_group": "F-43m", "conventional_vectors_ang": {"a": [5.547, 0.0, 0.0], "b": [0.0, 5.547, 0.0], "c": [0.0, 0.0, 5.547]}, "about": "Its lattice was relaxed beforehand in our DFT code, with r²SCAN. It's an ordered model of an alloy whose real crystals are usually disordered.", "conduction_edge_at": "0.83 of the way from Γ to X", "valence_edge_at": "Γ"}, "cell": {"about": "One neutral dopant in a periodic cell with the undoped lattice, so the dopants form an ordered array, all of them substitutional, with no pairs, clusters or compensating defects. It doesn't show whether so much can be dissolved, or how much of it would be active in a real sample. In particular, one neutral dopant can't form a negative DX centre by taking another's electron.", "formula": "Ge107Si108Bi", "nearest_dopants_apart_ang": 16.6, "vectors_ang": [[16.64, 0.0, 0.0], [0.0, 16.64, 0.0], [0.0, 0.0, 16.64]]}, "structure": {"method": "r²SCAN in VASP 6.6.1 (our patched build), on a k-mesh of 3×3×3, through Γ, with our own optimiser. PBEsol first relaxed 6 starts with no symmetry in a cell of 64 atoms: the dopant on its site, with its neighbours moved out or in, with a bond broken in either of two ways, and shaken. r²SCAN then relaxed the lowest few there, each with the symmetry that it nearly had, and the best once more with no symmetry and a bond stretched. The lowest, and up to three others that might be lower at this concentration, were then relaxed in this cell. A form with less symmetry is taken only if it's lower by about 0.03 eV. In r²SCAN, a dopant whose valence differs from the replaced atom's began with a moment, and unless one is given lost it, or was lower without it. A hybrid's own relaxation, which wasn't run, might trap a carrier that this leaves free.", "site": "Ge site, beside 4 Si", "point_group": "-43m", "keeps_the_site's_symmetry": true, "dopant's_move_ang": 0.0, "bonds_ang": ["Si 2.637", "Si 2.637", "Si 2.637", "Si 2.637"], "the_replaced_atom's_bonds_ang": ["Si 2.402", "Si 2.402", "Si 2.402", "Si 2.402"], "atoms_near_the_dopant_ang": ["Bi 0.000 0.000 0.000", "Si -1.523 -1.522 1.523", "Si -1.523 1.523 -1.522", "Si 1.522 -1.522 -1.522", "Si 1.522 1.523 1.523", "Ge -0.013 2.815 2.815", "Ge 0.013 2.815 -2.815", "Ge 0.013 -2.815 2.815", "Ge -0.013 -2.815 -2.815", "Ge 2.815 -0.013 2.815", "Ge 2.815 0.013 -2.815", "Ge 2.815 2.815 -0.013", "Ge 2.815 -2.815 0.013", "Ge -2.815 0.013 2.815", "Ge -2.815 -0.013 -2.815", "Ge -2.815 2.815 0.013", "Ge -2.815 -2.815 -0.013"]}, "lattice_strain": {"method": "r²SCAN in VASP 6.6.1 (our patched build): the doped cell's stress, less the undoped cell's and corrected for the plane waves' cutoff and the forces left on its atoms, over the host's stiffness. This is the strain that would free the cell, to first order, averaged over the dopant's orientations. It includes the free carriers' own effect. The bands below are at the undoped lattice, and the gap's further change is the undoped host's under this strain, in r²SCAN.", "known_error": "Against measured lattices, for 17 dopants in Si, Ge, diamond, GaAs, GaSb and two oxides, the median error in the strain over the dopants' density was 0.25 Å³, or 9%, with every sign right, which passed our check. In those oxides, Nb's in SrTiO₃ was 1% too large, and Sn's in In₂O₃ 37% too small. It has no layered host.", "mean_linear_strain_percent": 0.092, "linear_strain_over_the_dopants'_density_ang3": 4.25, "gap's_further_change_eV": 0.004}, "bands": {"method": "Each method is a self-consistent run in VASP 6.6.1 (our patched build) on the structure above, with a Gaussian smearing of 0.08 eV and no spin–orbit coupling. Our own script unfolds its orbitals by projecting them on the host's Bloch states. A doped cell's band edge is where most of the weight of the host's edge state has gone, so the dopant's own states may lie in the gap beyond it. Where the dopant splits degenerate states, an edge or valley is the mean of those that fold onto one k-point of the cell. Changes are from the same cell with no dopant, and an edge's own shift is against the mean potential at the cores of the host's atoms beyond the dopant's neighbours. A share on an atom is that of the weight within all the atoms' spheres. Carriers count as free where over half of their orbital (or 35%, if that gives a whole number of them) lies on the host's few states nearest the edge, or nearly all on its nearest dozen, and the edge itself holds some. Two filled orbitals that share one such state evenly count as one. The plane waves reach 330 eV, with the PAW files Bi_d_GW, Ge_GW and Si_GW. The undoped host's Fermi surface for that many carriers comes from fine k-meshes of its primitive cell, in the same method, at 0 K, and gives the rigid bands' values. The unfolded band's shift and slope at 2 pairs of k-points then give the values with the dopant, and those with the same carriers in a uniform background in its place. Those points lie away from the array's Bragg planes, on HSE06's surface for the nearest of 0.5, 1, 2 or 3 carriers in the cell. An ordered array also slows an orbital just by mixing in the host's states that it folds nearby, as a random alloy wouldn't. So the slope is divided by that which the same mixture of up to 14 of the nearest would have in the rigid bands. The Fermi level and the edges keep the array's repulsion between those states, except among nearly level ones, whose mean is taken. The optical mass is ne²/ε₀ωp², with ωp unscreened, so a measured plasma edge lies lower by about √ε∞. It has no enhancement by phonons. None of these functionals has the carriers' dynamical screening, which narrows a real doped crystal's gap, and only the hybrid has part of their exchange. The array folds host states near the conduction edge onto each other, and the dopant's self-consistent potential mixes them. The scattering potential is the root-mean-square matrix element between those that first become nearly level, about 0.00 eV from the edge and 0.38 Å⁻¹ apart, times the cell's volume. Where a second band is nearly level at the same wavevector, the mean includes the element with it too, which may be zero by symmetry. In the Born approximation the rate of scattering between them goes as its square. It isn't a mobility, and says nothing of scattering between other states. It's left out where the dopant mixes them strongly with further levels.", "known_error": "The masses missed our check against measured plasma energies: for 10 pairs of host and dopant, HSE06's median error was 32%, and the meta-GGAs' 19 to 34%. In HSE06, Mo in In₂O₃ got no mass, and counts as a miss. P in Ge was within 1%, Sn in In₂O₃ about 10% too light, C in GaAs 45% too heavy, and Nb in SrTiO₃ 65% too light. Two labs' masses for Al in ZnO themselves differ by a factor of 1.8. The rise of the absorption edge, or of the Fermi level over the valence edge, missed our check: for 10 donors in oxides and GaN, HSE06's was always above the measured one, by a median of 0.24 eV, or 82%, and the meta-GGAs' by 0.23 to 0.29 eV. It had the right order in 39 of the 41 pairs of one lab's samples that differ by over 0.05 eV. The gap's narrowing by carriers missed our check: for Si in β-Ga₂O₃ and Zn in GaAs, HSE06 gave only about 12% of that inferred from measurements, and the meta-GGAs about 5%. In our tests on F in ZnO and Al in Si, a cutoff of 620 eV with finer grids moved the meta-GGAs' change of gap, Fermi level and mass by at most 1%. For Al in 54 atoms of Si, a finer k-mesh moved HSE06's by 3%, 1% and under 1%. The array's shape matters. For 147 dopants in two shapes of cell, scaled to one concentration, r²SCAN's change of gap differed by a median of 0.012 eV (28% of it), and for one in ten by over 0.04 eV, or more than its own size. Between two shapes of cell, for 120 donors and acceptors in r²SCAN, the dopant's effect on the Fermi level differed by a median of 0.006 eV (2% of its depth), and for one in ten by over 0.04 eV (9%). Its effect on the mass differed by under 4% of the mass for nine in ten.", "r²SCAN, a meta-GGA": {"k_mesh": "3×3×3, through Γ", "spin": "It was started with a moment, and lost it.", "outcome": "Each dopant gives 1 free electron to the host's conduction band, or 2.2×10²⁰ cm⁻³.", "undoped_gap_eV": 0.774, "gap_change_eV": -0.02, "conduction_edge": {"shift_eV": -0.03, "weight_kept_percent": 97, "on_the_dopant_percent": 2.1}, "valence_edge": {"shift_eV": -0.01, "weight_kept_percent": 100, "on_the_dopant_percent": 0.6}, "next_valleys": [{"band": "conduction", "at": "L", "from_the_edge_when_undoped_eV": 0.421, "change_eV": 0.019}], "free_electrons": {"with_the_dopant": {"fermi_level_above_the_conduction_edge_eV": 0.104, "fermi_level_above_the_valence_edge_eV": 0.858, "optical_mass_in_electron_masses": 0.348, "unscreened_plasma_energy_eV": 0.927}, "undoped_in_a_uniform_background": {"gap_change_eV": -0.002, "fermi_level_above_the_conduction_edge_eV": 0.105, "optical_mass_in_electron_masses": 0.312, "unscreened_plasma_energy_eV": 0.979}, "undoped_with_rigid_bands": {"fermi_level_above_the_conduction_edge_eV": 0.105, "optical_mass_in_electron_masses": 0.312, "unscreened_plasma_energy_eV": 0.979, "states_at_the_fermi_level_per_eV_cm3": 3.1e+21}, "rigid_bands'_change_with_spin_orbit_coupling": {"fermi_level's_depth_eV": 0.001, "optical_mass_percent": -1}}, "band_at_the_fermi_surface": {"slope_over_the_undoped_band's": 0.9, "at_each_pair_of_k_points": [0.96, 0.85], "with_only_the_seven_nearest_put_down_to_the_array": 0.9, "with_the_array's_own_slowing": 0.9, "weight_kept_percent": 94, "on_the_dopant_percent": 3.4, "mostly_in_its_shell": "s", "on_the_replaced_atom_when_undoped_percent": 0.5}, "scattering_potential_for_electrons_eV_ang3": 85.0}, "TASK, a meta-GGA made for band gaps": {"k_mesh": "3×3×3, through Γ", "spin": "It was started with a moment, and lost it.", "outcome": "Each dopant gives 1 free electron to the host's conduction band, or 2.2×10²⁰ cm⁻³.", "undoped_gap_eV": 1.105, "gap_change_eV": -0.032, "conduction_edge": {"shift_eV": -0.043, "weight_kept_percent": 95, "on_the_dopant_percent": 2.7, "split_between": [{"shift_eV": -0.073, "weight_percent": 45}, {"shift_eV": -0.015, "weight_percent": 50}]}, "valence_edge": {"shift_eV": -0.01, "weight_kept_percent": 100, "on_the_dopant_percent": 0.6}, "next_valleys": [{"band": "conduction", "at": "L", "from_the_edge_when_undoped_eV": 0.541, "change_eV": 0.013}], "free_electrons": {"undoped_in_a_uniform_background": {"gap_change_eV": -0.008, "fermi_level_above_the_conduction_edge_eV": 0.103, "optical_mass_in_electron_masses": 0.303, "unscreened_plasma_energy_eV": 0.993}, "undoped_with_rigid_bands": {"fermi_level_above_the_conduction_edge_eV": 0.104, "optical_mass_in_electron_masses": 0.304, "unscreened_plasma_energy_eV": 0.993, "states_at_the_fermi_level_per_eV_cm3": 3.1e+21}}, "scattering_potential_for_electrons_eV_ang3": 130.0, "notes": ["We couldn't follow the unfolded band at the sampled k-points, where the dopant mixes strongly with it or another band crosses it, so it's given no Fermi level or mass."]}, "LAK, a meta-GGA made for gaps and bonding": {"k_mesh": "3×3×3, through Γ", "spin": "It was started with a moment, and lost it.", "outcome": "Each dopant gives 1 free electron to the host's conduction band, or 2.2×10²⁰ cm⁻³.", "undoped_gap_eV": 1.112, "gap_change_eV": -0.024, "conduction_edge": {"shift_eV": -0.034, "weight_kept_percent": 96, "on_the_dopant_percent": 2.7, "split_between": [{"shift_eV": -0.059, "weight_percent": 46}, {"shift_eV": -0.011, "weight_percent": 50}]}, "valence_edge": {"shift_eV": -0.01, "weight_kept_percent": 100, "on_the_dopant_percent": 0.6}, "next_valleys": [{"band": "conduction", "at": "L", "from_the_edge_when_undoped_eV": 0.451, "change_eV": 0.02}], "free_electrons": {"undoped_in_a_uniform_background": {"gap_change_eV": -0.001, "fermi_level_above_the_conduction_edge_eV": 0.103, "optical_mass_in_electron_masses": 0.316, "unscreened_plasma_energy_eV": 0.973}, "undoped_with_rigid_bands": {"fermi_level_above_the_conduction_edge_eV": 0.103, "optical_mass_in_electron_masses": 0.316, "unscreened_plasma_energy_eV": 0.973, "states_at_the_fermi_level_per_eV_cm3": 3.3e+21}}, "scattering_potential_for_electrons_eV_ang3": 110.0, "notes": ["We couldn't follow the unfolded band at the sampled k-points, where the dopant mixes strongly with it or another band crosses it, so it's given no Fermi level or mass."]}, "no_result": {"HSE06": "It wasn't run in this cell."}, "agreement": "The methods agree on the number of free carriers. At the undoped lattice the gap narrows in r²SCAN, TASK and LAK."}, "run_times": ["PBEsol relaxation of a doped cell in VASP, 6 runs (64 atoms): 140 to 347 s each on 8 vCPUs (AMD EPYC, Intel Xeon).", "r²SCAN relaxation of a doped cell in VASP (64 atoms): 328 s on 16 vCPUs (AMD EPYC).", "r²SCAN relaxation of a doped cell in VASP, 4 runs (64 to 216 atoms): 1,310 to 2,600 s each on 32 vCPUs (AMD EPYC).", "r²SCAN bands of the doped cell in VASP, 2 runs (216 atoms): 2,797 to 4,992 s each on 32 vCPUs (AMD EPYC).", "r²SCAN bands of the undoped cell in VASP (216 atoms): 2,429 s on 32 vCPUs (AMD EPYC).", "r²SCAN bands of the undoped cell with carriers in a uniform background in VASP (216 atoms): 2,390 s on 32 vCPUs (AMD EPYC).", "TASK bands of the doped cell in VASP (216 atoms): 3,595 s on 32 vCPUs (Intel Xeon).", "TASK bands of the undoped cell in VASP (216 atoms): 2,068 s on 32 vCPUs (AMD EPYC).", "TASK bands of the undoped cell with carriers in a uniform background in VASP (216 atoms): 2,958 s on 32 vCPUs (AMD EPYC).", "LAK bands of the doped cell in VASP (216 atoms): 7,201 s on 32 vCPUs (AMD EPYC).", "LAK bands of the undoped cell in VASP (216 atoms): 2,666 s on 32 vCPUs (AMD EPYC).", "LAK bands of the undoped cell with carriers in a uniform background in VASP (216 atoms): 2,332 s on 32 vCPUs (AMD EPYC).", "r²SCAN stress of the doped cell in VASP (216 atoms): 8,031 s on 32 vCPUs (Intel Xeon).", "r²SCAN stress of the undoped cell in VASP (216 atoms): 1,239 s on 32 vCPUs (Intel Xeon)."]}